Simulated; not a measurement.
{"formula": "RbAgCu2Br4", "space_group": "I222", "property": "effective masses", "method": {"name": "r²SCAN+rVV10 without spin–orbit coupling or phonons, as the bare bands' conductivity masses, averaged over each edge's carriers at 300 K", "program": "The DFT code and BoltzTraP2 26.3.1", "known_error": "In our tests against HSE06 with spin–orbit coupling, r²SCAN's mean masses were 8% off for the electrons of 12 semiconductors and 13% off for the holes of nine, which were mostly too light."}, "notes": ["A carrier's mass is the harmonic mean over directions.", "The distance to the next band is the least at one k-point, among the states within 0.1 eV of the edge.", "Coordinates of k are in the reciprocal axes of the conventional cell.", "The remaining notes are on the crystal's structure and ground state.", "r²SCAN binds monovalent Cu in halides too weakly against divalent Cu and the metal, by 0.3 to 0.5 eV for each Cu atom in our tests against measurement. So it makes the real CuCl, CuBr and CuI unstable, and halides with less Cu too stable.", "r²SCAN+rVV10 puts Cu's and Ag's filled d levels too high, so such a compound's gap is typically 1 to 2 eV too narrow, and can close."], "structure": {"cell": {"a": 6.954, "b": 8.008, "c": 8.215}, "sites": [["Rb", "2a", 0, 0, 0], ["Ag", "2c", 0, 0, 0.5], ["Cu", "4j", 0, 0.5, 0.1548], ["Br", "8k", 0.2496, 0.3193, 0.8178]], "relaxed_in": "r²SCAN+rVV10", "starting_structure": "a calculated one from the Alexandria database"}, "values": {"electron_mass_mₑ": 0.47, "electron_masses_by_direction_mₑ": {"along a": 0.35, "along b": 0.54, "along c": 0.59}, "electron_density_of_states_mass_mₑ": 0.47, "effective_density_of_conduction_states_at_300_K_per_cm3": 8.1e+18, "conduction_bottom_at": "Γ", "distance_to_the_next_conduction_band_eV": 1.31, "hole_mass_mₑ": 1.5, "hole_masses_by_direction_mₑ": {"along b": 0.99, "along c": 1.9, "along a": 1.9}, "hole_density_of_states_mass_mₑ": 1.4, "effective_density_of_valence_states_at_300_K_per_cm3": 4.3e+19, "valence_top_at": "zone-boundary point k = (0, 0, 1)", "distance_to_the_next_valence_band_eV": 0.69}, "ground_state": {"method": "r²SCAN+rVV10", "program": "dft", "energy_above_hull_meV_per_atom": 45, "magnetic_order": "none"}, "run_times": {"this_property": ["r²SCAN+rVV10 single point with band energies, 2 runs (8 atoms, 45 k-points): 25 s (bands at 35 k-points) and 26 s (bands at 46 k-points) on 4 vCPUs (Intel Xeon).", "r²SCAN+rVV10 single point with band energies, 4 runs (8 atoms, 45 k-points): from 15 s (bands at 144 k-points) to 30 s (bands at 139 k-points) on 16 vCPUs, summing to 89 s.", "BoltzTraP2, band interpolation and Boltzmann transport (8 atoms, 2 bands, 324 irreducible k-points): 12 s on 4 vCPUs (AMD EPYC).", "Together these used 28 vCPU-minutes."]}}